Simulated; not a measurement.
{"series": "desorption of a radical, as the crystal changes (reaction: SiH₃* → SiH₃(g); face: (001)-2×1; cover of the other sites: H; other atom's group: H)", "what_changes": "the crystal", "about": "These values are gathered from the members' own records, and the series may have further members that aren't given here. A pair of members is compared in the methods that have both. The methods disagree on it if two put it in opposite orders, each by more than any stated margin, and it's otherwise too close to tell if one is within that margin. Signs are counted likewise. A percentage is null where the mean size is within the margin. Agreement between methods doesn't show that they're right.", "quantities": [{"quantity": "the desorption energy, in eV", "methods_and_checks": ["Plane-wave PAW DFT on slabs in the DFT code, with no zero-point terms. A learned potential proposed the structures, r²SCAN+rVV10 converged them, and any other method is a single point on those. Too few measurements were found to check this sort of step. Against the measured barrier to methyl's desorption from GaAs(001), whose face and coverage needn't be ours, r²SCAN+rVV10 was 0.37 eV too low (19% of its size). On the same structures the error was 0.26 eV (13%) in HSE06-D3(BJ), 0.36 eV (18%) in rev-vdW-DF2, 0.74 eV (38%) in RPBE. RPBE has no dispersion term, so can put a state that dispersion binds, as it does a large adsorbed molecule, far too high. The methods' agreement is therefore also counted without it."], "members": [{"member": "3C-SiC, at a surface Si atom", "r²SCAN+rVV10": 2.97, "HSE06-D3(BJ)": 3.3, "rev-vdW-DF2": 3.0, "RPBE": 2.47, "ωB97M-V": 3.33}, {"member": "diamond, at a surface C atom", "r²SCAN+rVV10": 3.46, "HSE06-D3(BJ)": 3.7, "rev-vdW-DF2": 3.58, "RPBE": 2.79, "ωB97M-V": 3.94}], "agreement": {"margin": 0.03, "all methods but RPBE": {"on_each_member's_sign": {"agree": 2, "disagree": 0}, "on_each_pair's_order": {"agree": 1, "disagree": 0}}, "all methods": {"on_each_member's_sign": {"agree": 2, "disagree": 0}, "on_each_pair's_order": {"agree": 1, "disagree": 0}}, "HSE06-D3(BJ) against r²SCAN+rVV10": {"on_each_member's_sign": {"agree": 2, "disagree": 0}, "on_each_pair's_order": {"agree": 1, "disagree": 0}, "mean_difference": 0.285, "mean_absolute_difference_as_percent_of_the_mean_size": 8.9, "mean_absolute_difference_in_changes_between_members_as_percent_of_their_mean_size": 18.4}, "rev-vdW-DF2 against r²SCAN+rVV10": {"on_each_member's_sign": {"agree": 2, "disagree": 0}, "on_each_pair's_order": {"agree": 1, "disagree": 0}, "mean_difference": 0.075, "mean_absolute_difference_as_percent_of_the_mean_size": 2.3, "mean_absolute_difference_in_changes_between_members_as_percent_of_their_mean_size": 18.4}, "ωB97M-V against r²SCAN+rVV10": {"on_each_member's_sign": {"agree": 2, "disagree": 0}, "on_each_pair's_order": {"agree": 1, "disagree": 0}, "mean_difference": 0.42, "mean_absolute_difference_as_percent_of_the_mean_size": 13.1, "mean_absolute_difference_in_changes_between_members_as_percent_of_their_mean_size": 24.5}, "RPBE against r²SCAN+rVV10": {"on_each_member's_sign": {"agree": 2, "disagree": 0}, "on_each_pair's_order": {"agree": 1, "disagree": 0}, "mean_difference": -0.585, "mean_absolute_difference_as_percent_of_the_mean_size": 18.2, "mean_absolute_difference_in_changes_between_members_as_percent_of_their_mean_size": 34.7}}}]}